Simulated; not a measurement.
{"formula": "Ca2Ga3Ge", "space_group": "Pmm2", "property": "Bader charges", "method": {"name": "r²SCAN, with Bader's analysis of the density", "program": "our DFT code", "known_error": "In our tests on over 100 crystals, our DFT code's and VASP's mean charges of an element differed by 0.01 e in the median, and by about 0.3 e at most, in perchlorates, where our DFT code's match a calculation with all the electrons."}, "notes": ["Sites are numbered by element in the order of the structure's list, and are given only where an element's atoms differ by 0.05 e or more.", "A Bader charge is not an oxidation state: in a salt it's usually smaller, and in an alloy it also counts how the atoms share the space.", "Our own script averages the atoms' charges, and gives any maximum of the density on a bond between two like atoms of a non-metal or metalloid to those atoms.", "Electrons between the atoms, as in an electride, count as an atom's unless the density has a maximum there."], "structure": {"cell": {"a": 4.206, "b": 4.438, "c": 7.265}, "sites": [["Ca", "1a", 0, 0, 0], ["Ca", "1c", 0.5, 0, 0.4953], ["Ga", "1b", 0, 0.5, 0.3366], ["Ga", "1b", 0, 0.5, 0.668], ["Ga", "1d", 0.5, 0.5, 0.8262], ["Ge", "1d", 0.5, 0.5, 0.1613]], "relaxed_in": "r²SCAN", "starting_structure": "a calculated one from the Alexandria database"}, "values": {"mean_charges_e": {"Ca": 1.4, "Ga": -0.58, "Ge": -1.07}, "charges_of_unlike_sites_e": {"Ga1": -0.49, "Ga2": -0.67, "Ga3": -0.57}, "mean_basin_volumes_Å3": {"Ca": 15.1, "Ga": 25.4, "Ge": 29.4}}, "ground_state": {"method": "r²SCAN", "program": "our DFT code", "energy_above_hull_meV_per_atom": 3, "magnetic_order": "none"}, "run_times": {"this_property": ["Our DFT code, r²SCAN single point with Bader charges (6 atoms, 640 k-points): 30 s on 4 vCPUs (AMD EPYC)."]}}